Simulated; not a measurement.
{"formula": "Rb2ZrCl6", "space_group": "Fm-3m", "property": "infrared spectrum", "method": {"name": "r²SCAN+rVV10, from the harmonic vibrations at Γ and the Born charges, with the response to a field in r²SCAN", "program": "dft", "known_error": "In our tests of r²SCAN on 200 measured infrared and Raman lines of 41 crystals, half of the frequencies were within 1.6% and nine in ten within 7%, soft ones worst, but no intensity was compared with a measurement."}, "notes": ["By symmetry, the optical modes are A1g + Eg + 2T2g, seen in Raman spectra alone; 3T1u, seen in infrared spectra alone; and T1g + T2u, seen in neither.", "Only a few kinds of bond are examined in naming a mode's motion, so it may also stretch others.", "The lines are at their harmonic, transverse frequencies. Stability away from Γ wasn't calculated. Intensities are areas, averaged over directions and for a mole of the formula as it's written. A relative one has the largest as 100, and is null where symmetry forbids the line. Only the main shares of the kinetic energy are given.", "The remaining notes are on the crystal's structure and ground state.", "The gap of a halide in r²SCAN+rVV10 is typically 25 to 35% too narrow, by our tests."], "structure": {"cell": {"a": 10.053}, "sites": [["Rb", "8c", 0.25, 0.25, 0.25], ["Zr", "4a", 0, 0, 0], ["Cl", "24e", 0.2454, 0, 0]], "relaxed_in": "r²SCAN+rVV10", "starting_structure": "a measured one from the Crystallography Open Database"}, "values": {"infrared_active_lines": 3, "strongest_line_cm-1": 315, "its_intensity_km_per_mol": 1096, "total_intensity_km_per_mol": 1510, "highest_polar_longitudinal_frequency_cm-1": 355, "lines": [{"frequency_cm-1": 27, "symmetry": "T1g", "relative_intensity": null, "raman_active": false, "kinetic_energy": "Cl 100%", "motion": "turns ZrCl₆ groups"}, {"frequency_cm-1": 59, "symmetry": "T2g", "relative_intensity": null, "raman_active": true, "kinetic_energy": "Rb 100%"}, {"frequency_cm-1": 67, "symmetry": "T1u", "relative_intensity": 14, "raman_active": false, "kinetic_energy": "Rb 64%, Cl 24%"}, {"frequency_cm-1": 97, "symmetry": "T2u", "relative_intensity": null, "raman_active": false, "kinetic_energy": "Cl 100%", "motion": "bends ZrCl₆ groups"}, {"frequency_cm-1": 153, "symmetry": "T1u", "relative_intensity": 24, "raman_active": false, "kinetic_energy": "Cl 68%, Zr 32%", "motion": "bends ZrCl₆ groups"}, {"frequency_cm-1": 165, "symmetry": "T2g", "relative_intensity": null, "raman_active": true, "kinetic_energy": "Cl 100%", "motion": "bends ZrCl₆ groups"}, {"frequency_cm-1": 264, "symmetry": "Eg", "relative_intensity": null, "raman_active": true, "kinetic_energy": "Cl 100%", "motion": "stretches Zr–Cl antisymmetrically"}, {"frequency_cm-1": 315, "symmetry": "T1u", "relative_intensity": 100, "raman_active": false, "kinetic_energy": "Cl 64%, Zr 36%", "motion": "stretches Zr–Cl antisymmetrically"}, {"frequency_cm-1": 335, "symmetry": "A1g", "relative_intensity": null, "raman_active": true, "kinetic_energy": "Cl 100%", "motion": "stretches Zr–Cl symmetrically"}]}, "ground_state": {"method": "r²SCAN+rVV10", "program": "dft", "energy_above_hull_meV_per_atom": 0, "magnetic_order": "none"}, "notes_on_the_results": {"notes": ["The Born charges, as means over directions and each element's atoms, are 1.26 for Rb, 4.36 for Zr and −1.15 for Cl. A line's dipole needn't follow from the mean Born charges, since their principal values run from −1.90 to −0.77 for Cl. A flat surface's strongest phonon polariton, at which the permittivity is −1, lies at 345 cm⁻¹."]}, "run_times": {"this_property": ["r²SCAN+rVV10 finite-difference Γ-point phonons with their ground state (9 atoms, 4×4×4 k-mesh): 15 s on 16 vCPUs (AMD EPYC).", "r²SCAN DFPT permittivity and Born charges with their ground state (9 atoms, 4×4×4 k-mesh, further k-points of its own for the field's response): 18 s on 4 vCPUs (AMD EPYC).", "Together these used 5.2 vCPU-minutes."]}}